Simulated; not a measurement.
{"formula": "Sc2Rh12Si7", "space_group": "P-3", "property": "electric field gradients and quadrupole couplings", "method": {"name": "r²SCAN", "program": "dft", "known_error": "In our tests on 74 crystals, 83 quadrupole couplings of various elements lay typically 10% from the measured ones, and within 25% four times in five, though small ones can be far off."}, "notes": ["The gradients are for atoms at rest. Vzz is the tensor's principal value of largest size. A coupling is the size of eQVzz/h, for the isotope's tabulated quadrupole moment Q (Stone, IAEA, INDC(NDS)-0833, 2021). A site's number counts its element's sites in the structure's order."], "caution": "Some of these results are doubtful; see the notes after them.", "values": {"sites": {"Sc": {"Vzz_1e21_V_per_m2": -0.62, "asymmetry": 0.0, "Vzz_axis": "along c", "isotope": "45Sc", "quadrupole_coupling_size_MHz": 3.31, "highest_NQR_line_MHz": 0.71}, "Rh1": {"Vzz_1e21_V_per_m2": -5.46, "asymmetry": 0.59}, "Rh2": {"Vzz_1e21_V_per_m2": 4.89, "asymmetry": 0.39}, "Si1": {"Vzz_1e21_V_per_m2": 5.75, "asymmetry": 0.0}, "Si2": {"Vzz_1e21_V_per_m2": -1.5, "asymmetry": 0.46}}}, "structure": {"cell": {"a": 9.608, "c": 3.776}, "sites": [["Sc", "2d", "1/3", "2/3", 0.2495], ["Rh", "6g", 0.0655, 0.4455, 0.7485], ["Rh", "6g", 0.1193, 0.2635, 0.2446], ["Si", "1a", 0, 0, 0], ["Si", "6g", 0.1137, 0.7092, 0.7488]], "relaxed_in": "r²SCAN", "starting_structure": "a calculated one from the Alexandria database"}, "ground_state": {"method": "r²SCAN", "program": "dft", "energy_above_hull_meV_per_atom": 10, "magnetic_order": "none"}, "notes_on_the_results": {"notes": ["At Rh1, Rh2, Si1 and Si2, a coarser mesh of k-points may change the gradient by up to a quarter, or by 0.04 × 10²¹ V/m² where it is small."]}, "run_times": {"this_property": ["r²SCAN single point with electric field gradients, 2 runs (21 atoms): 20 s (325 k-points) and 29 s (672 k-points) on 16 vCPUs."]}}